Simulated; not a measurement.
{"formula": "Ir5CuGa6", "space_group": "P2/m", "property": "Mössbauer parameters", "of": {"nucleus": "193Ir"}, "method": {"name": "r²SCAN", "program": "dft", "known_error": "These runs use's own PAW data, which differ from the ground state's."}, "notes": ["Spin–orbit coupling is left out, which can move the gradients at and beside Ir. In our tests it moved some heavy elements' by next to nothing, and Bi's in Bi₂Se₃ by over half."], "values": {"sites": {"Ir1": {"isomer_shift_mm_per_s": -0.97, "quadrupole_splitting_mm_per_s": -2.65, "Vzz_1e21_V_per_m2": -17.2, "asymmetry": 0.01, "Vzz_axis": "towards a neighbouring Ir"}, "Ir2": {"isomer_shift_mm_per_s": -0.96, "quadrupole_splitting_mm_per_s": 1.79, "Vzz_1e21_V_per_m2": 11.6, "asymmetry": 0.12, "Vzz_axis": "at 51° to its shortest bond (to Ga)"}, "Ir3": {"isomer_shift_mm_per_s": -0.81, "quadrupole_splitting_mm_per_s": -2.17, "Vzz_1e21_V_per_m2": -13.9, "asymmetry": 0.23, "Vzz_axis": "along b"}}, "mean_isomer_shift_mm_per_s": -0.9}, "structure": {"cell": {"a": 4.43, "b": 5.735, "c": 6.666, "beta": 99.53}, "sites": [["Ir", "1a", 0, 0, 0], ["Ir", "2m", 0.3675, 0, 0.6861], ["Ir", "2n", 0.3074, 0.5, 0.6736], ["Cu", "1b", 0, 0.5, 0], ["Ga", "2j", 0.5, 0.2561, 0], ["Ga", "4o", 0.1669, 0.243, 0.342]], "relaxed_in": "r²SCAN", "starting_structure": "a calculated one from the Alexandria database"}, "ground_state": {"method": "r²SCAN", "program": "dft", "energy_above_hull_meV_per_atom": 75, "magnetic_order": "none"}, "notes_on_the_results": {"notes": ["The parameters are for atoms at rest. Velocities are for the γ ray of 73 keV. The splitting has the sign of eQVzz, for the ground level's tabulated quadrupole moment Q of +751 mb (Stone, IAEA, INDC(NDS)-0833, 2021). A site's number counts its element's sites in the structure's order.", "By Löwdin's projections in the DFT code, Ir1's d orbitals hold 8.20 electrons, and dxy + dx²−y² − (dxz + dyz)/2 − dz² is +0.06, with z along the axis of Vzz; Ir2's d orbitals hold 8.15 electrons, and dxy + dx²−y² − (dxz + dyz)/2 − dz² is −0.11, with z along the axis of Vzz; Ir3's d orbitals hold 8.16 electrons, and dxy + dx²−y² − (dxz + dyz)/2 − dz² is +0.05, with z along the axis of Vzz. These counts move charge from anions to cations, so they compare only between sites with like neighbours, and to about 0.03 electron. A positive imbalance makes Vzz more positive, but uneven p orbitals, which aren't counted, often outweigh it.", "The isomer shift is against Ir metal, from the density at the nucleus by a straight line that is fitted to the measured shifts of 7 sites. So few sites make the known error itself unsure, and five of them are complex ions, which we calculated in salts of our own choice."]}, "run_times": {"this_property": ["r²SCAN single point with electric field gradients (12 atoms, 1,120 k-points): 24 s on 16 vCPUs (Intel Xeon).", "r²SCAN single point with electric field gradients on a coarser k-mesh as a check (12 atoms, 528 k-points): 96 s on 4 vCPUs (Intel Xeon).", "r²SCAN single point (12 atoms, 528 k-points): 20 s on 16 vCPUs (AMD EPYC).", "Together these used 18 vCPU-minutes."]}}